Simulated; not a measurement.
{"formula": "K3Tl3SnO8", "space_group": "R-3m", "property": "lattice thermal conductivity", "of": {"temperature_K": 300}, "method": {"name": "the phonons' Boltzmann equation with three-phonon, four-phonon and isotope scattering, and wave-like tunnelling between branches, on forces from r²SCAN", "program": "The DFT code, phono3py 4.13 and FourPhonon 1.3, with our own scripts for the force constants", "known_error": "In our test of r²SCAN near 300 K on 44 crystals that are bonded in three dimensions, it lay typically 13% above single crystals' measured values and 50% above polycrystals', and one in ten was off by a factor of 2."}, "notes": ["The crystal is taken as perfectly ordered, and any mixing of its elements on one kind of site, as in a solid solution, would usually lower the conductivity, and greatly if their masses differ widely.", "The conductivity is a mean over directions, for the perfect lattice as it is at 0 K, whether or not that survives to this temperature.", "The force constants were fitted to the forces in 84 randomly displaced supercells, with Born charges found by perturbation theory with r²SCAN.", "The strongest bonds set the cubic forces' share, which says little of a loosely held atom.", "The carriers' medians are weighted by the heat that each mode carries, and that of the free path needn't be the product of the other two. These medians follow whichever modes still carry the heat, so more scattering can raise them.", "Branches are counted from the lowest at each wavevector.", "The phonons' mesh has 441 wavevectors, and a listed mode's share of the heat is that of all its equivalent wavevectors together. The modes nearest Γ also stand for the longer waves that the mesh misses, so their shares, and those of the lowest frequencies, depend on the mesh.", "Tunnelling between branches is in the conductivity, and is left out of the shares of the heat and of the medians.", "Wavevectors q are in the reciprocal axes of the conventional cell.", "The vibrations are calculated without spin–orbit coupling, which can shift them with such heavy atoms.", "The remaining notes are on the crystal's structure and ground state.", "The gap of an oxide of Zn, Cd, In or tetravalent Sn in r²SCAN is often half the real one."], "structure": {"cell": {"a": 6.73, "c": 18.758}, "sites": [["K", "9d", 0.5, 0, 0.5], ["Tl", "9e", 0.5, 0, 0], ["Sn", "3a", 0, 0, 0], ["O", "6c", 0, 0, 0.2702], ["O", "18h", 0.1523, 0.8477, 0.0604]], "relaxed_in": "r²SCAN", "starting_structure": "a calculated one from the Alexandria database"}, "values": {"conductivity_W_per_m_K": 3.2, "conductivity_by_axis_W_per_m_K": {"a": 3.8, "b": 3.8, "c": 2.0}, "isotopically_pure_conductivity_W_per_m_K": 3.2, "conductivity_in_100_nm_grains_W_per_m_K": 2.4, "conductivity_by_axis_within_one_100_nm_grain_W_per_m_K": {"a": 3.0, "b": 3.0, "c": 1.3}, "frequency_below_which_heat_is_carried_in_100_nm_grains_cm-1": {"50%": 58, "90%": 165}, "percent_of_heat_by_the_lowest_three_branches_in_100_nm_grains": 51, "lattice_thermal_diffusivity_mm2_per_s": 1.5, "isochoric_heat_capacity_MJ_per_m3_K": 2.18, "heat_carriers": {"median_free_path_nm": 23, "median_speed_km_per_s": 2.3, "median_lifetime_ps": 9.2, "percent_of_heat_capacity_that_carries_half_the_heat": 0.95}, "frequency_below_which_heat_is_carried_cm-1": {"50%": 45, "90%": 126}, "percent_of_heat_by_frequency_cm-1": {"0 to 50": 54, "50 to 100": 27, "100 to 150": 11, "150 to 200": 3, "200 to 250": 0, "250 to 300": 2, "over 300": 3}, "percent_of_heat_by_branch": {"1": 16, "2": 25, "3": 21, "4": 4, "5": 4, "6": 9, "7 to 45": 22}, "modes_that_carry_the_most_heat": [{"branch": 3, "at": "q = (1/7, 0, 0)", "equivalent_wavevectors": 6, "frequency_cm-1": 39, "speed_km_per_s": 4.7, "lifetime_ps": 23, "percent_of_heat": 8.2}, {"branch": 3, "at": "q = (1/7, 0, 1/3)", "equivalent_wavevectors": 6, "frequency_cm-1": 43, "speed_km_per_s": 4.3, "lifetime_ps": 20, "percent_of_heat": 4.9}, {"branch": 2, "at": "q = (1/7, 0, 0)", "equivalent_wavevectors": 6, "frequency_cm-1": 19, "speed_km_per_s": 2.3, "lifetime_ps": 36, "percent_of_heat": 2.9}, {"branch": 2, "at": "q = (0, 1/7, 1/3)", "equivalent_wavevectors": 6, "frequency_cm-1": 25, "speed_km_per_s": 2.5, "lifetime_ps": 34, "percent_of_heat": 2.8}, {"branch": 1, "at": "q = (0, 1/7, 1/3)", "equivalent_wavevectors": 6, "frequency_cm-1": 23, "speed_km_per_s": 2.2, "lifetime_ps": 46, "percent_of_heat": 2.7}, {"branch": 3, "at": "q = (0, 0, 1/3)", "equivalent_wavevectors": 2, "frequency_cm-1": 24, "speed_km_per_s": 4.0, "lifetime_ps": 44, "percent_of_heat": 2.6}, {"branch": 3, "at": "q = (0, 1/7, 1/3)", "equivalent_wavevectors": 6, "frequency_cm-1": 42, "speed_km_per_s": 4.3, "lifetime_ps": 11, "percent_of_heat": 2.6}, {"branch": 1, "at": "q = (1/7, 0, 0)", "equivalent_wavevectors": 6, "frequency_cm-1": 16, "speed_km_per_s": 2.0, "lifetime_ps": 35, "percent_of_heat": 2.3}], "heat_capacity_weighted_anharmonic_linewidth_percent_of_frequency": 3.7, "cubic_forces_at_classical_thermal_displacements_percent_of_harmonic": 19, "four_phonon_percent_of_heat_carrying_phonons_scattering": 6, "tunnelling_percent_of_conductivity": 11}, "ground_state": {"method": "r²SCAN", "program": "dft", "energy_above_hull_meV_per_atom": 1, "magnetic_order": "none"}, "notes_on_the_results": {"notes": ["The conductivity would be 6% higher without four-phonon scattering, and unchanged in the relaxation-time approximation.", "Our own correction for the longest sound waves, which phono3py's mesh samples poorly, gives 13% of the conductivity.", "The grains' walls are taken to scatter every phonon. The conductivity in grains includes 0.35 W/(m K) of tunnelling, which was calculated again with the walls' scattering added to the modes' widths. The values by axis within one grain include tunnelling.", "Tunnelling isn't calculated again for the mean values without four-phonon scattering and with one isotope of each element, but is held at 0.35 W/(m K).", "By the fitted force constants, the lowest optical mode at Γ is 60 cm⁻¹, moving the atoms mostly along c, with 87% of its kinetic energy on Tl and 11% on K; and the lowest mode of the waves that double the cell, at q = (0, 0, 3/2), is 36 cm⁻¹, moving the atoms mostly perpendicular to c, with 78% of its kinetic energy on Tl, 12% on Sn and 11% on O. Under 40 cm⁻¹ the fit can be off by tens of cm⁻¹, and can hide a weak instability. A mode can be low because its atoms are heavy, so these shares needn't show which atom is held most loosely.", "A separate calculation of its harmonic spectrum, by frozen waves, found no imaginary mode at its own wavevectors."]}, "run_times": {"this_property": ["Drawing of randomly displaced supercells: 1 s on 4 vCPUs (Intel Xeon).", "r²SCAN single point, 88 runs: from 5 s (45 atoms, 9 k-points) to 43 s (75 atoms, 12 k-points) on 16 vCPUs, summing to 30 min.", "r²SCAN DFPT permittivity and Born charges with their ground state (15 atoms, 4×4×4 k-mesh, further k-points of its own for the field's response): 54 s on 16 vCPUs (Intel Xeon).", "phono3py and FourPhonon, phonon Boltzmann transport with three-phonon scattering and randomly sampled four-phonon processes, after a fit of force constants to given forces (15 atoms, 441 three-phonon q-points): 4.0 min on 16 vCPUs (Intel Xeon).", "Together these used 9.3 vCPU-hours."]}}